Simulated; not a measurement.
{"formula": "Na2AgAlP2", "space_group": "Ibam", "property": "effective masses", "method": {"name": "r²SCAN without spin–orbit coupling or phonons, as the bare bands' conductivity masses, averaged over each edge's carriers at 300 K", "program": "The DFT code and BoltzTraP2 26.3.1", "known_error": "In our tests against HSE06 with spin–orbit coupling, r²SCAN's mean masses were 8% off for the electrons of 12 semiconductors and 13% off for the holes of nine, which were mostly too light."}, "notes": ["A carrier's mass is the harmonic mean over directions.", "The distance to the next band is the least at one k-point, among the states within 0.1 eV of the edge.", "The remaining notes are on the crystal's structure and ground state.", "The gap in r²SCAN is typically 20 to 30% too narrow, by our tests."], "caution": "The crystal's structure or ground state is in some doubt; see the notes after the results.", "structure": {"cell": {"a": 5.785, "b": 13.706, "c": 5.934}, "sites": [["Na", "8j", 0.2167, 0.178, 0], ["Ag", "4a", 0, 0, 0.25], ["Al", "4b", 0.5, 0, 0.25], ["P", "8j", 0.2079, 0.3918, 0]], "relaxed_in": "r²SCAN", "starting_structure": "a calculated one, made by putting other elements into a structure from the Materials Project or the Crystallography Open Database and relaxing it with the learned potential PET-OMat"}, "values": {"electron_mass_mₑ": 0.2, "electron_masses_by_direction_mₑ": {"along c": 0.17, "along b": 0.2, "along a": 0.26}, "electron_density_of_states_mass_mₑ": 0.2, "effective_density_of_conduction_states_at_300_K_per_cm3": 2.2e+18, "conduction_bottom_at": "Γ", "distance_to_the_next_conduction_band_eV": 0.39, "hole_mass_mₑ": 0.44, "hole_masses_by_direction_mₑ": {"along c": 0.22, "along a": 0.47, "along b": 3.2}, "hole_density_of_states_mass_mₑ": 0.63, "effective_density_of_valence_states_at_300_K_per_cm3": 1.2e+19, "valence_top_at": "Γ", "distance_to_the_next_valence_band_eV": 0.37}, "ground_state": {"method": "r²SCAN", "program": "dft", "energy_above_hull_meV_per_atom": 0, "magnetic_order": "none"}, "notes_on_the_results": {"notes": ["The remaining notes are on the crystal's structure and ground state.", "Learned potentials relaxed some other structures of this formula and put them higher, and DFT didn't calculate them, so one may still be lower."]}, "run_times": {"this_property": ["r²SCAN single point with band energies (12 atoms, 36 k-points, bands at 48 k-points): 12 s on 4 vCPUs (Intel Xeon).", "r²SCAN single point with band energies, 5 runs (12 atoms, 36 k-points): from 6 s (bands at 255 k-points) to 20 s (bands at 320 k-points) on 16 vCPUs, summing to 53 s.", "BoltzTraP2, band interpolation and Boltzmann transport (12 atoms, 4 bands, 707 irreducible k-points): 22 s on 4 vCPUs (AMD EPYC).", "Together these used 16 vCPU-minutes."]}}